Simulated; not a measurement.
{"formula": "LiY2Si2", "space_group": "P4/mbm", "property": "phonon-limited electrical resistivity", "method": {"name": "An attempt at harmonic phonons and their coupling to each spin's electrons by linear response in PBEsol, without spin–orbit coupling", "program": "dft", "known_error": "It leaves out magnons and disorder of the spins, and in our tests it gave 0.24 to 0.79 times the measured resistivities of seven magnets that are ordered at 300 K, and Fe's current a polarisation of 21%, against 77% measured in a film (arXiv:2412.20531)."}, "notes": ["It's in PBEsol since we don't run r²SCAN's linear response on magnets."], "caution": "The crystal's structure or ground state is in some doubt; see the notes after the results.", "structure": {"cell": {"a": 7.215, "c": 4.147}, "sites": [["Li", "2a", 0, 0, 0], ["Y", "4h", 0.1787, 0.6787, 0.5], ["Si", "4g", 0.3825, 0.8825, 0]], "relaxed_in": "r²SCAN", "starting_structure": "a calculated one from the Materials Project"}, "values": {"resistivity_300K_microohm_cm": null}, "ground_state": {"method": "r²SCAN", "program": "dft", "energy_above_hull_meV_per_atom": 53, "magnetic_order": "ferromagnetic"}, "notes_on_the_results": {"notes": ["No value is given. PBEsol loses its moments, so the response would be of another state than the ground state's. Either state may be the real one.", "The remaining notes are on the crystal's structure and ground state.", "DFT often gives a metal weak moments that the real one lacks, so this one's may not be real."]}, "run_times": {"this_property": ["PBEsol single point (10 atoms, 48 k-points, spin-polarised): 11 s on 4 vCPUs (Intel Xeon).", "PBEsol relaxation (10 atoms, 225 k-points, 6 steps): 19 s on 4 vCPUs (Intel Xeon).", "PBEsol single point, 2 runs (10 atoms, 400 k-points): 25 s and 25 s (spin-polarised) on 4 vCPUs (Intel Xeon).", "Together these used 5.3 vCPU-minutes."]}}